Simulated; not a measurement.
{"formula": "Ca7Sn3O2", "space_group": "Cmmm", "property": "orbital make-up of the electronic states", "method": {"name": "r²SCAN, with Löwdin's projections of the states", "program": "our DFT code", "known_error": "In our tests on 61 crystals, our DFT code and VASP agreed within 0.05 eV on a centre and 1 point on a share nine times in ten, but another choice of orbitals often changes a share by 10 to 60% of itself, and typically moves a centre by 0.1 eV, or by 0.3 for an early metal's d and 0.7 for a metal's p."}, "notes": ["Our DFT code projects the states on free atoms' orbitals, made orthogonal by Löwdin's method, and our own script averages over energy, so counts and shares are approximate.", "A shell's centre is the mean energy of the middle 80% of its filled states, over all its element's atoms, and its marks are the means around their 10% and 90% points. Its count includes its share of the bonds, so a formally empty shell has one too.", "What a shell has below the lowest energy that is counted, as in the 2s bands of N, O and F, is left out, so its count can be short.", "Energies are from the Fermi level, and states are counted down to −12 eV, or −17 for Sn 5s. A shell may have gaps between its marks, so its centre is a mean and needn't be a level. Weight in a distant band can pull a mark far out, and the centre too.", "Densities of states are of both spins, and are converged to about 5%, except beside narrow peaks and in dips. Those at the Fermi level are averaged over about 0.1 eV, so beside a steep edge they take in its tail.", "The rest of the states lies in shells that aren't named, such as most elements' outer s, or in no orbital, as between the atoms. Most metals' empty p shells aren't projected on, so their neighbours' counts and shares take in part of that weight.", "The empty d shell of Ca is projected on for the shares, and not for the counts.", "The d shell of Ca is wide enough to take in part of the neighbours' states, so its weight at the Fermi level can be too high.", "These states are calculated without spin–orbit coupling, which would split Sn 5p."], "structure": {"cell": {"a": 4.835, "b": 24.524, "c": 4.754}, "sites": [["Ca", "2a", 0, 0, 0], ["Ca", "4i", 0, 0.1991, 0], ["Ca", "4i", 0, 0.4003, 0], ["Ca", "4j", 0, 0.0967, 0.5], ["Sn", "2c", 0.5, 0, 0.5], ["Sn", "4j", 0, 0.3062, 0.5], ["O", "4i", 0, 0.098, 0]], "relaxed_in": "r²SCAN", "starting_structure": "a calculated one from the Alexandria database"}, "values": {"filled_shells": {"Sn 5s": {"electrons_per_atom": 1.7, "centre_eV": -7.07, "lower_mark_eV": -7.8, "upper_mark_eV": -5.2}, "Sn 5p": {"electrons_per_atom": 4.1, "centre_eV": -1.62, "lower_mark_eV": -2.8, "upper_mark_eV": -0.5}, "O 2p": {"electrons_per_atom": 5.4, "centre_eV": -4.75, "lower_mark_eV": -5.2, "upper_mark_eV": -4.2}}, "states_at_the_fermi_level_per_eV_per_atom": 0.34, "mean_states_per_eV_per_atom_in_ranges_from_the_fermi_level": {"−1.5 to 0 eV": 0.41, "−0.3 to 0 eV": 0.32, "0 to 0.3 eV": 0.28, "0 to 1.5 eV": 0.19}, "shares_at_the_fermi_level_percent": {"Sn 5p": 50, "Ca 3d": 41, "Sn 5s": 2, "O 2p": 1, "the rest": 7}, "states_at_the_fermi_level_per_eV_per_atom_of_its_element": {"Ca 3d": 0.24, "Sn 5s": 0.03, "Sn 5p": 0.68, "O 2p": 0.016}}, "ground_state": {"method": "r²SCAN", "program": "our DFT code", "energy_above_hull_meV_per_atom": 90, "magnetic_order": "none"}, "notes_on_the_results": {"notes": ["Within 1.5 eV of the Fermi level the density of states, per eV and atom and averaged over about 0.1 eV, is highest (0.66) at −1.40 eV. It stays above half of that from −2.73 to −0.78 eV, which reaches beyond those 1.5 eV. Within 1.5 eV of the Fermi level it is lowest (0.083) at +0.95 eV."]}, "run_times": {"this_property": ["Our DFT code, r²SCAN single point with density of states, 2 runs (12 atoms, 8×8×8 k-mesh, 14×14×14 k-mesh for the density of states): 59 to 60 s each on 16 vCPUs (AMD EPYC).", "Of these, the runs added for the analysis of the shells (methods run: r²SCAN) used 16 vCPU-minutes.", "Of these, the runs added for the analysis of the Fermi level (methods run: r²SCAN) used 16 vCPU-minutes.", "A calculation may also rest on runs that weren't added for it."]}}